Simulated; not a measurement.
{"series": "Crystals in Fm-3m with 2 Cu, 1 In and 1 X in the primitive cell (further candidates)", "what_changes": "the element X, and at times its site or the structure's type", "about": "These values are gathered from the members' own records, and the series may have further members that aren't given here. A pair of members is compared in the methods that have both. The methods disagree on it if two put it in opposite orders, each by more than any stated margin, and it's otherwise too close to tell if one is within that margin. Signs are counted likewise. A percentage is null where the mean size is within the margin. Agreement between methods doesn't show that they're right.", "quantities": [{"quantity": "the mean ρλ at 295 K, in 1e-16 Ω m²", "methods_and_checks": ["Plane-wave PAW DFT, on perfect crystals, each at its functional's own 0 K lattice."], "members": [{"member": "ScCu2In (space group Fm-3m)", "r²SCAN": 13.5, "PBEsol": 13.2, "RPBE": 13.7, "r²SCAN with spin–orbit coupling": 13.6, "LAK": 14.0, "TASK": 13.6, "HSE06": 14.9}, {"member": "LuCu2In (space group Fm-3m)", "r²SCAN": 13.7, "PBEsol": 13.2, "RPBE": 13.8, "r²SCAN with spin–orbit coupling": 13.8, "LAK": 14.2, "TASK": 13.9, "HSE06": 15.3}, {"member": "Cu2HfIn (space group Fm-3m)", "r²SCAN": 12.6, "PBEsol": 12.3, "RPBE": 12.8, "r²SCAN with spin–orbit coupling": 12.6, "LAK": 12.6, "TASK": 12.6, "HSE06": 12.7}], "agreement": {"margin": 0.05, "all methods": {"on_each_member's_sign": {"agree": 3, "disagree": 0}, "on_each_pair's_order": {"agree": 2, "disagree": 0, "too_close_to_tell": 1}}, "PBEsol against r²SCAN": {"on_each_member's_sign": {"agree": 3, "disagree": 0}, "on_each_pair's_order": {"agree": 2, "disagree": 0, "too_close_to_tell": 1}, "mean_difference": -0.367, "mean_absolute_difference_as_percent_of_the_mean_size": 2.8, "mean_absolute_difference_in_changes_between_members_as_percent_of_their_mean_size": 18.2}, "RPBE against r²SCAN": {"on_each_member's_sign": {"agree": 3, "disagree": 0}, "on_each_pair's_order": {"agree": 3, "disagree": 0}, "mean_difference": 0.167, "mean_absolute_difference_as_percent_of_the_mean_size": 1.3, "mean_absolute_difference_in_changes_between_members_as_percent_of_their_mean_size": 9.1}, "r²SCAN with spin–orbit coupling against r²SCAN": {"on_each_member's_sign": {"agree": 3, "disagree": 0}, "on_each_pair's_order": {"agree": 3, "disagree": 0}, "mean_difference": 0.0667, "mean_absolute_difference_as_percent_of_the_mean_size": 0.5, "mean_absolute_difference_in_changes_between_members_as_percent_of_their_mean_size": 9.1}, "LAK against r²SCAN": {"on_each_member's_sign": {"agree": 3, "disagree": 0}, "on_each_pair's_order": {"agree": 3, "disagree": 0}, "mean_difference": 0.333, "mean_absolute_difference_as_percent_of_the_mean_size": 2.5, "mean_absolute_difference_in_changes_between_members_as_percent_of_their_mean_size": 45.5}, "TASK against r²SCAN": {"on_each_member's_sign": {"agree": 3, "disagree": 0}, "on_each_pair's_order": {"agree": 3, "disagree": 0}, "mean_difference": 0.1, "mean_absolute_difference_as_percent_of_the_mean_size": 0.8, "mean_absolute_difference_in_changes_between_members_as_percent_of_their_mean_size": 18.2}, "HSE06 against r²SCAN": {"on_each_member's_sign": {"agree": 3, "disagree": 0}, "on_each_pair's_order": {"agree": 3, "disagree": 0}, "mean_difference": 1.03, "mean_absolute_difference_as_percent_of_the_mean_size": 7.8, "mean_absolute_difference_in_changes_between_members_as_percent_of_their_mean_size": 136.4}}}, {"quantity": "the bulk's mean phonon-limited resistivity at 295 K, in µΩ cm", "methods_and_checks": ["Plane-wave PAW DFT, on perfect crystals, each at its functional's own 0 K lattice. The linearised Boltzmann equation was solved with harmonic phonons and their couplings from density-functional perturbation theory. It leaves out thermal expansion, anharmonicity, defects, and scattering by other electrons or by spins. A mean resistivity is that of the mean conductivity. A mean free path is the Fermi surface's ρλ over the resistivity, unless it's weighted by the current. This method missed its lab check. At room temperature the main method differed from the measured phonon-limited resistivities of 10 compounds by a factor of 1.6 on average (7 too low). Studies of one compound can differ by 70%. It differed from 16 less certain values, most of which include defects' resistance, by a factor of 1.9 on average (15 too low)."], "members": [{"member": "ScCu2In (space group Fm-3m)", "r²SCAN": 14.0, "PBEsol": 14.1, "RPBE": 15.7, "r²SCAN with spin–orbit coupling": 14.2}, {"member": "LuCu2In (space group Fm-3m)", "r²SCAN": 14.0, "PBEsol": 13.8, "RPBE": 15.0, "r²SCAN with spin–orbit coupling": 14.2}, {"member": "Cu2HfIn (space group Fm-3m)", "r²SCAN": 12.8, "PBEsol": 12.7, "RPBE": 13.7, "r²SCAN with spin–orbit coupling": 13.1}], "agreement": {"margin": 0.05, "all methods": {"on_each_member's_sign": {"agree": 3, "disagree": 0}, "on_each_pair's_order": {"agree": 2, "disagree": 0, "too_close_to_tell": 1}}, "PBEsol against r²SCAN": {"on_each_member's_sign": {"agree": 3, "disagree": 0}, "on_each_pair's_order": {"agree": 2, "disagree": 0, "too_close_to_tell": 1}, "mean_difference": -0.0667, "mean_absolute_difference_as_percent_of_the_mean_size": 1.0, "mean_absolute_difference_in_changes_between_members_as_percent_of_their_mean_size": 25.0}, "RPBE against r²SCAN": {"on_each_member's_sign": {"agree": 3, "disagree": 0}, "on_each_pair's_order": {"agree": 2, "disagree": 0, "too_close_to_tell": 1}, "mean_difference": 1.2, "mean_absolute_difference_as_percent_of_the_mean_size": 8.8, "mean_absolute_difference_in_changes_between_members_as_percent_of_their_mean_size": 66.7}, "r²SCAN with spin–orbit coupling against r²SCAN": {"on_each_member's_sign": {"agree": 3, "disagree": 0}, "on_each_pair's_order": {"agree": 2, "disagree": 0, "too_close_to_tell": 1}, "mean_difference": 0.233, "mean_absolute_difference_as_percent_of_the_mean_size": 1.7, "mean_absolute_difference_in_changes_between_members_as_percent_of_their_mean_size": 8.3}}}, {"quantity": "the mean resistivity of a 10 nm square line with diffuse walls at 295 K, in µΩ cm", "methods_and_checks": ["Plane-wave PAW DFT, on perfect crystals, each at its functional's own 0 K lattice. Each film or square line is a flawless single crystal at 295 K, with the bulk's bands, and with walls that are assumed to scatter every electron diffusely. Grain boundaries, liners, surface states and confinement are left out, so the narrowest widths only show that model's limit. It's solved in the relaxation-time approximation, in which each state takes the transport time of the nearest patch of the Fermi surface in the bulk's full Boltzmann solution for scattering by phonons. A mean is over 192 evenly spread orientations, as for long grains in series. This model passed its lab check on elemental metals' films. With diffuse faces the main method differed from 16 measured rises in resistivity of thin single-crystal films, of 6 elemental metals and nearly all from one laboratory, by 39% on average (12 too low), where our limit for passing is 50%, and gave about half of the one magnet's. It differed from 12 less certain values by a factor of 1.5 on average. An earlier study of this model missed a stricter limit on more films. Lines are unchecked. No compound has a firm check."], "members": [{"member": "ScCu2In (space group Fm-3m)", "r²SCAN": 27.6, "PBEsol": 27.2, "RPBE": 29.4, "r²SCAN with spin–orbit coupling": 27.8}, {"member": "LuCu2In (space group Fm-3m)", "r²SCAN": 27.8, "PBEsol": 27.1, "RPBE": 28.7, "r²SCAN with spin–orbit coupling": 28.1}, {"member": "Cu2HfIn (space group Fm-3m)", "r²SCAN": 25.0, "PBEsol": 24.6, "RPBE": 26.0, "r²SCAN with spin–orbit coupling": 25.3}], "agreement": {"margin": 0.2, "all methods": {"on_each_member's_sign": {"agree": 3, "disagree": 0}, "on_each_pair's_order": {"agree": 2, "disagree": 1}}, "PBEsol against r²SCAN": {"on_each_member's_sign": {"agree": 3, "disagree": 0}, "on_each_pair's_order": {"agree": 2, "disagree": 0, "too_close_to_tell": 1}, "mean_difference": -0.5, "mean_absolute_difference_as_percent_of_the_mean_size": 1.9, "mean_absolute_difference_in_changes_between_members_as_percent_of_their_mean_size": 10.7}, "RPBE against r²SCAN": {"on_each_member's_sign": {"agree": 3, "disagree": 0}, "on_each_pair's_order": {"agree": 2, "disagree": 0, "too_close_to_tell": 1}, "mean_difference": 1.23, "mean_absolute_difference_as_percent_of_the_mean_size": 4.6, "mean_absolute_difference_in_changes_between_members_as_percent_of_their_mean_size": 32.1}, "r²SCAN with spin–orbit coupling against r²SCAN": {"on_each_member's_sign": {"agree": 3, "disagree": 0}, "on_each_pair's_order": {"agree": 2, "disagree": 0, "too_close_to_tell": 1}, "mean_difference": 0.267, "mean_absolute_difference_as_percent_of_the_mean_size": 1.0, "mean_absolute_difference_in_changes_between_members_as_percent_of_their_mean_size": 3.6}}}]}